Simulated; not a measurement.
{"formula": "Ca2LaNbO6", "space_group": "P2_1/c", "property": "relaxed structure and formation energy", "method": {"name": "r²SCAN", "program": "dft", "known_error": "On oxides and halides in our tests, it missed measured formation enthalpies by 0.07 eV per atom and volumes by 1% on average. Its competing phases and elements may have used any of our builds. Put on one zero, their energies agreed within 0.13 meV per atom in nine of ten, but about one magnetic run in fifty ended in another state."}, "notes": ["A learned potential took the relaxation's first steps, and DFT finished it. No distortion of lower symmetry was looked for, except any that an order of spins or orbitals brings, so the crystal may be unstable against one.", "The hull is built from a list of measured and predicted phases of these elements, in the same method. Most of those were relaxed by a learned potential and then loosely by DFT, which in a few left the potential's cell as it was.", "In our tests the cohesive energies of 22 transition metals missed by 0.4 eV per atom on average, and a compound carries its elements' errors in proportion.", "A label such as O1 counts that element's sites, in the structure's order.", "In a wide-gap oxide of Ti, V, Nb, Ta, Mo or W, the gap in r²SCAN is typically 0 to 15% below the measured edge of absorption, by our tests."], "values": {"formation_energy_eV_per_atom": -3.299, "energy_above_hull_meV_per_atom": 68, "cohesive_energy_eV_per_atom": 6.46, "band_gap_eV": 3.81, "gap_is_direct": false, "least_direct_gap_eV": 4.02, "density_g_per_cm3": 4.86, "volume_Å3_per_atom": 13.95, "magnetic_order": "none", "dimensions_of_bonding": 3, "is_polar": false, "nearest_neighbours_Å": {"Nb–O": 1.98, "Ca–O": 2.31, "La–O": 2.34}, "neighbours": {"Ca": "7 O at 2.31 to 2.97 Å [1 more O at 3.26 Å]", "La": "6 O (2 at 2.34, 2 at 2.43 and 2 at 2.44 Å) [LaO₆ octahedron, angles 81 to 99°]", "Nb": "6 O (2 at 1.98, 2 at 2.01 and 2 at 2.03 Å) [NbO₆ octahedron]", "O1": "1 Nb at 2.01 Å, 2 Ca at 2.32 and 2.39 Å and 1 La at 2.44 Å", "O2": "1 Nb at 1.98 Å, 3 Ca (1 at 2.31, 1 at 2.67 and 1 at 2.97 Å) and 1 La at 2.34 Å", "O3": "1 Nb at 2.03 Å, 2 Ca at 2.37 and 2.59 Å and 1 La at 2.43 Å"}, "shortest_distances_of_other_pairs_Å": {"Ca–La": 3.32, "Ca–Nb": 3.39, "Ca–Ca": 3.89}, "lowest_mixture_of_other_formulas": [{"formula": "Ca4Nb2O9", "space_group": "P2_1/c", "share_of_atoms": 0.5, "formation_energy_eV_per_atom": -3.243, "structure_is_from": "the Materials Project"}, {"formula": "La3NbO7", "space_group": "Pnma", "share_of_atoms": 0.367, "formation_energy_eV_per_atom": -3.578, "structure_is_from": "the Materials Project"}, {"formula": "CaO", "space_group": "Fm-3m", "share_of_atoms": 0.133, "formation_energy_eV_per_atom": -3.219, "structure_is_from": "the Materials Project"}], "energy_above_that_mixture_meV_per_atom": 64}, "structure": {"cell": {"a": 5.643, "b": 5.998, "c": 10.029, "beta": 124.75}, "sites": [["Ca", "4e", 0.244, 0.0496, 0.7332], ["La", "2a", 0, 0, 0], ["Nb", "2d", 0.5, 0, 0.5], ["O", "4e", 0.1541, 0.0779, 0.2774], ["O", "4e", 0.2485, 0.6658, 0.0441], ["O", "4e", 0.4243, 0.2243, 0.087]], "relaxed_in": "r²SCAN", "before_relaxation": {"source": "a calculated one from the Open Quantum Materials Database", "space_group": "P2_1/c", "cell": {"a": 5.654, "b": 5.963, "c": 9.973, "beta": 124.37}, "sites": [["Ca", "4e", 0.2573, 0.0545, 0.7416], ["La", "2a", 0, 0, 0], ["Nb", "2d", 0.5, 0, 0.5], ["O", "4e", 0.1447, 0.0707, 0.2753], ["O", "4e", 0.2655, 0.6723, 0.0571], ["O", "4e", 0.4185, 0.2181, 0.0829]]}}, "notes_on_the_results": {"notes": ["Through its 7 O, Ca shares a face with 1 La, edges with 3 Ca, 1 La and 3 Nb, and corners with 4 Ca, 2 La and 1 Nb. Through its 6 O, La shares faces with 2 Ca, edges with 2 Ca, and corners with 4 Ca and 6 Nb. Through its 6 O, Nb shares edges with 6 Ca, and corners with 2 Ca and 6 La.", "The formation energy is relative to fcc Ca, double hcp La, bcc Nb and O₂ molecules.", "The crystal lies 68 meV per atom above another structure of this formula, one built by analogy with a form of Ca₂NdNbO₆, in space group Pc. That structure has a formation energy of −3.367 eV per atom and 13.6 Å³ per atom, and is listed with 20 atoms in its primitive cell. On its own mesh of k-points, that structure's gap is 4.0 eV in r²SCAN.", "No moments survive from a start with parallel spins.", "The band gap is indirect, from the zone-boundary point k = (0.5, 0, −1) to Γ. The least direct gap lies at Γ. Here k is in the reciprocal axes of the conventional cell."]}, "run_times": {"relaxation_and_ground_state": ["The learned potential PET-MAD, first guess at the structure, which DFT may not use (20 atoms): 10 s on 4 vCPUs (Intel Xeon).", "r²SCAN single point (20 atoms, 36 k-points, spin-polarised): 20 s on 4 vCPUs (Intel Xeon).", "r²SCAN single point (20 atoms, 140 k-points): 9 s on 16 vCPUs (AMD EPYC).", "r²SCAN relaxation (20 atoms, 36 k-points, 5 steps): 11 s on 16 vCPUs (Intel Xeon).", "r²SCAN single point with band energies, 2 runs (20 atoms, 36 k-points): 8 s (bands at 35 k-points) and 16 s (bands at 97 k-points) on 16 vCPUs.", "r²SCAN single point with band energies (20 atoms, 36 k-points, bands at 10 k-points): 10 s on 4 vCPUs (Intel Xeon).", "Together these used 14 vCPU-minutes."]}}